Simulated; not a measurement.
{"formula": "LaTi4(PO4)6", "space_group": "P1", "property": "a calculation that gave no result", "of": {"calculation": "a switching path"}, "method": {"name": "a switching path, for the crystal as relaxed in r²SCAN+U (U = 1.4 eV on Ti)", "program": "The DFT code for the ground state"}, "notes": ["The remaining notes are on the crystal's structure and ground state.", "r²SCAN+U can choose the wrong magnetic order, or give one to a crystal that really has none.", "A U can give moments to a compound with one d electron that really has none, as it does the metal SrVO₃, and VO₂, whose ions really pair."], "caution": "The crystal's structure or ground state is in some doubt; see the notes after the results.", "structure": {"cell": {"a": 8.301, "b": 8.319, "c": 8.945, "alpha": 90.08, "beta": 117.55, "gamma": 119.94}, "sites": [["La", "1a", -0.0159, -0.0091, -0.0067], ["Ti", "1a", 0.2605, 0.644, 0.9396], ["Ti", "1a", 0.2663, 0.144, 0.45], ["Ti", "1a", 0.6655, 0.841, 0.5528], ["Ti", "1a", 0.676, 0.352, 0.0649], ["P", "1a", 0.179, 0.4551, 0.2472], ["P", "1a", 0.1866, 0.2508, 0.7589], ["P", "1a", 0.459, 0.0287, 0.2426], ["P", "1a", 0.47, 0.9631, 0.756], ["P", "1a", 0.7516, 0.751, 0.2446], ["P", "1a", 0.7569, 0.5285, 0.7578], ["O", "1a", 0.1183, 0.2479, 0.2584], ["O", "1a", 0.1777, 0.2033, 0.5876], ["O", "1a", 0.2287, 0.4816, 0.0998], ["O", "1a", 0.2498, 0.4591, 0.801], ["O", "1a", 0.2691, 0.8431, 0.0825], ["O", "1a", 0.3047, 0.8154, 0.7982], ["O", "1a", 0.344, 0.2192, 0.9133], ["O", "1a", 0.3401, 0.9871, 0.5766], ["O", "1a", 0.3389, 0.1127, 0.2676], ["O", "1a", 0.3713, 0.6013, 0.4258], ["O", "1a", 0.5519, 0.3706, 0.5835], ["O", "1a", 0.5823, 0.778, 0.0962], ["O", "1a", 0.5805, 0.9952, 0.4104], ["O", "1a", 0.6031, 0.8906, 0.7449], ["O", "1a", 0.6206, 0.1775, 0.1976], ["O", "1a", 0.6375, 0.1599, 0.8998], ["O", "1a", 0.6905, 0.5438, 0.1949], ["O", "1a", 0.7117, 0.5196, 0.9066], ["O", "1a", 0.7801, 0.7968, 0.4215], ["O", "1a", 0.8188, 0.7309, 0.7359], ["O", "1a", 0.9461, 0.5089, 0.8034], ["O", "1a", 0.9612, 0.1075, 0.7337], ["O", "1a", 0.9733, 0.8948, 0.2584], ["O", "1a", 0.9817, 0.4653, 0.1969]], "relaxed_in": "r²SCAN+U (U = 1.4 eV on Ti)", "starting_structure": "a guess, made by putting other elements into another crystal's structure, and relaxing or resizing it with learned potentials"}, "ground_state": {"method": "r²SCAN+U", "program": "dft", "energy_above_hull_meV_per_atom": 7, "magnetic_order": "ferromagnetic", "kind_of_order_is_decided_in_this_method": false}, "notes_on_the_results": {"notes": ["The polarisation would be the change from a reference, a non-polar structure halfway to the reversed crystal, and each one that DFT was given couldn't be relaxed, or changed too far as it relaxed. The search found only far references, which take a large shear, or a shift of over 1.2 Å for some atom or 0.56 Å as a root mean square. A real crystal may well not switch by so long a route.", "The remaining notes are on the crystal's structure and ground state.", "The magnetic order is undecided, since the lowest states are too close to rank with confidence. The spins lie 8.3 Å or more apart and hardly couple, so they would be paramagnetic at all but the lowest temperatures."]}, "run_times": {"this_calculation": ["r²SCAN+U relaxation, 4 runs (35 atoms, 48 k-points, spin-polarised): from 61 s (2 steps) to 9.6 min (21 steps) on 16 vCPUs, summing to 23 min.", "r²SCAN+U single point, 2 runs (35 atoms, 96 k-points, spin-polarised): 2.0 to 2.8 min each on 16 vCPUs (Intel Xeon).", "Together these used 7.5 vCPU-hours."]}}